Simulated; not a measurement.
{"formula": "BaPdAs", "space_group": "I4_1md", "property": "Bader charges", "method": {"name": "r²SCAN+rVV10, with Bader's analysis of the density", "program": "our DFT code", "known_error": "In our tests on over 100 crystals, our DFT code's and VASP's mean charges of an element differed by 0.01 e in the median, and by about 0.3 e at most, in perchlorates, where our DFT code's match a calculation with all the electrons."}, "notes": ["A Bader charge is not an oxidation state: in a salt it's usually smaller, and in an alloy it also counts how the atoms share the space.", "Our own script averages the atoms' charges, and gives any maximum of the density on a bond between two like atoms of a non-metal or metalloid to those atoms.", "Electrons between the atoms, as in an electride, count as an atom's unless the density has a maximum there."], "caution": "The crystal's structure or ground state is in some doubt; see the notes after the results.", "structure": {"cell": {"a": 4.483, "c": 15.158}, "sites": [["Ba", "4a", 0, 0, 0], ["Pd", "4a", 0, 0, 0.4146], ["As", "4a", 0, 0, 0.5816]], "relaxed_in": "r²SCAN+rVV10", "starting_structure": "a calculated one from the Alexandria database"}, "values": {"mean_charges_e": {"Ba": 1.3, "Pd": -0.51, "As": -0.79}, "mean_basin_volumes_Å3": {"Ba": 25.7, "Pd": 24.0, "As": 26.5}}, "ground_state": {"method": "r²SCAN+rVV10", "program": "our DFT code", "energy_above_hull_meV_per_atom": 14, "magnetic_order": "none"}, "notes_on_the_results": {"notes": ["The remaining notes are on the crystal's structure and ground state.", "The crystal lies 14 meV per atom above another structure of this formula, one built by analogy with a form of SrPdAs, in space group P6_3/mmc.", "Another structure of this formula, one from the Materials Project in space group P-6m2, lies 12 meV per atom below the crystal."]}, "run_times": {"this_property": ["Our DFT code, r²SCAN+rVV10 single point with Bader charges (6 atoms, 576 k-points): 46 s on 4 vCPUs (Intel Xeon)."]}}